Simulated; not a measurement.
{"formula": "KP", "space_group": "P2_12_12_1", "property": "surface energy and band edges", "of": {"face": "(0 1 1)", "termination": "K, with K at 0.79 Å and K at 0.96 Å beneath it as cut"}, "method": {"name": "r²SCAN+rVV10 on a slab, with HSE06 for the band edges that are marked so", "program": "dft", "known_error": "In our tests on ten faces, ionisation energies were on average 0.4 eV off in HSE06 and 0.8 in r²SCAN, and up to 1.1 and 1.7 too low (MgO), and seven faces' affinities 0.3 and 0.4 eV off on average, and up to 0.9 and 1.2; the surface energy is untested."}, "notes": ["The band edges are the crystal's own, and leave out the face's states in the gap.", "The slab is bare and stoichiometric. A learned potential (PET-OMat) chose its cut and starting positions, from which r²SCAN+rVV10 relaxed it, with its middle held. A reconstruction may have been missed.", "The remaining notes are on the crystal's structure and ground state.", "The gap in r²SCAN+rVV10 is typically 20 to 30% too narrow, by our tests."], "caution": "Some of these results are doubtful; see the notes after them.", "structure": {"cell": {"a": 6.002, "b": 6.465, "c": 11.217}, "sites": [["K", "4a", 0.0995, 0.1185, 0.4146], ["K", "4a", 0.1697, 0.3409, 0.7782], ["P", "4a", 0.0932, 0.5796, 0.5278], ["P", "4a", 0.1705, 0.186, 0.1032]], "relaxed_in": "r²SCAN+rVV10", "starting_structure": "a measured one from the Crystallography Open Database", "slab": {"atoms": 48, "thickness_A": 16.8, "surface_cell": {"a": 6.0, "b": 12.95, "gamma": 90.0}}}, "values": {"surface_energy_J_per_m2": 0.33, "ionisation_energy_eV": 1.85, "electron_affinity_eV": 0.48, "ionisation_energy_hse06_eV": 2.04, "electron_affinity_hse06_eV": 0.23, "gap_at_face_eV": 0.98, "empty_surface_states_below_conduction_bottom_eV": 0.38, "tensile_surface_stress_averaged_over_directions_N_per_m": 0.4, "outer_atoms_move_out_from_slab_middle_A": {"K": -0.03}}, "ground_state": {"method": "r²SCAN+rVV10", "program": "dft", "energy_above_hull_meV_per_atom": 0, "magnetic_order": "none"}, "notes_on_the_results": {"notes": ["The lowest of the face's empty states lies only 0.87 eV under the vacuum level, and so may reach well outside the face.", "The cut breaks 10.3 K–P (3.24 to 3.55 Å) bonds per nm², besides 2.6 K–P (3.76 Å) contacts, for the two new faces together.", "The remaining notes are on the crystal's structure and ground state.", "Only estimates put some other structures of this formula higher, so one may still be lower. They rest partly on stored DFT results in the DFT code's r²SCAN, shifted by a fit to the scale of the DFT code's r²SCAN+rVV10, and partly on a structure that a learned potential relaxed, and DFT didn't."]}, "run_times": {"this_property": ["The learned potential PET-OMat, first guess at the structure, which DFT may not use (16 atoms): 11 s on 4 vCPUs (AMD EPYC).", "The learned potential PET-OMat, screening and relaxations of candidate slabs, 3 runs (at most 128 atoms): from 69 s (1 face) to 9.1 min (14 faces) on 16 vCPUs (AMD EPYC), summing to 12 min.", "r²SCAN+rVV10 relaxation in a fixed cell, 6 runs (cell with vacuum): from 13 s (16 atoms, 9 k-points, 5 steps) to 49 s (48 atoms, 8 k-points, 5 steps) on 16 vCPUs (AMD EPYC), summing to 3.0 min.", "r²SCAN+rVV10 single point, 10 runs: from 8 s (16 atoms, 25 k-points, cell with vacuum) to 42 s (48 atoms, 15 k-points, cell with vacuum) on 16 vCPUs (AMD EPYC), summing to 3.0 min.", "r²SCAN+rVV10 single point, 2 runs (16 atoms): 13 s (9 k-points, cell with vacuum) and 14 s (75 k-points) on 4 vCPUs (AMD EPYC).", "r²SCAN+rVV10 single point with band energies, 3 runs (cell with vacuum): from 36 s (32 atoms, 25 k-points, bands at 16 k-points) to 53 s (48 atoms, 15 k-points, bands at 14 k-points) on 16 vCPUs (AMD EPYC), summing to 2.4 min.", "r²SCAN+rVV10 single point with band energies, 2 runs (16 atoms, bands at 1 k-point): 11 s (18 k-points) and 15 s (54 k-points) on 4 vCPUs (AMD EPYC).", "HSE06 single point (16 atoms, 54 k-points): 15 s on 32 vCPUs (AMD EPYC).", "HSE06 single point, 3 runs (cell with vacuum): from 20 s (16 atoms, 9 k-points) to 85 s (32 atoms, 6 k-points) on 16 vCPUs (AMD EPYC), summing to 3.0 min.", "Together these used 6.4 vCPU-hours.", "These runs were for 3 cuts of its faces together."]}}